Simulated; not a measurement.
{"formula": "Al2TeS2", "space_group": "I4_1md", "property": "surface energy and band edges", "of": {"face": "(1 0 0)", "termination": "Al, with S at 0.29 Å and Al2Te2S2 at 1.99 Å beneath it as cut"}, "method": {"name": "r²SCAN+rVV10 on a slab, with HSE06 for the band edges that are marked so", "program": "dft", "known_error": "In our tests on ten faces, ionisation energies were on average 0.4 eV off in HSE06 and 0.8 in r²SCAN, and up to 1.1 and 1.7 too low (MgO), and seven faces' affinities 0.3 and 0.4 eV off on average, and up to 0.9 and 1.2; the surface energy is untested."}, "notes": ["The band edges are the crystal's own, and leave out the face's states in the gap.", "The cut isn't flat, but goes round some atoms.", "The cut breaks 5.6 Al–S (2.31 Å) bonds per nm², for the two new faces together.", "The slab is bare and stoichiometric. A learned potential (PET-OMat) chose its cut and starting positions, from which r²SCAN+rVV10 relaxed it, with its middle held. A reconstruction may have been missed.", "The values leave out spin–orbit coupling.", "The remaining notes are on the crystal's structure and ground state.", "The gap in r²SCAN+rVV10 is typically 20 to 30% too narrow, by our tests."], "caution": "Some of these results are doubtful; see the notes after them.", "values": {"surface_energy_J_per_m2": 0.77, "ionisation_energy_eV": 5.33, "electron_affinity_eV": 2.25, "ionisation_energy_hse06_eV": 5.6, "electron_affinity_hse06_eV": 2.08, "gap_at_face_eV": 1.73, "filled_surface_states_above_valence_top_eV": 0.15, "empty_surface_states_below_conduction_bottom_eV": 1.21, "tensile_surface_stress_averaged_over_directions_N_per_m": -0.2, "outer_atoms_move_out_from_slab_middle_A": {"Al": -1.12}}, "structure": {"cell": {"a": 7.061, "c": 10.098}, "sites": [["Al", "8b", 0, 0.2178, 0], ["Te", "4a", 0, 0, 0.5903], ["S", "8b", 0, 0.2592, 0.2234]], "relaxed_in": "r²SCAN+rVV10", "starting_structure": "a calculated one, made by putting other elements into a structure from the Materials Project or the Crystallography Open Database and relaxing it with the learned potential PET-OMat", "slab": {"atoms": 50, "thickness_A": 17.7, "surface_cell": {"a": 7.06, "b": 10.1, "gamma": 90.0}}}, "ground_state": {"method": "r²SCAN+rVV10", "program": "dft", "energy_above_hull_meV_per_atom": 0, "magnetic_order": "none"}, "notes_on_the_results": {"notes": ["Relaxing moves Al atoms by up to 1.6 Å, so the values are of a face that has rearranged, and may no longer end as it was cut.", "Another cut of this face, which the learned potential puts about as low or lower, wasn't calculated to the end or failed a check."]}, "run_times": {"this_property": ["The learned potential PET-OMat, first guess at the structure, which DFT may not use (10 atoms): 9 s on 4 vCPUs (AMD EPYC).", "The learned potential PET-OMat, screening and relaxations of candidate slabs, 4 runs (at most 128 atoms): from 98 s (1 face) to 11 min (12 faces) on 16 vCPUs (AMD EPYC), summing to 17 min.", "r²SCAN+rVV10 relaxation in a fixed cell, 4 runs (cell with vacuum): from 21 s (30 atoms, 9 k-points, 6 steps) to 37 s (50 atoms, 9 k-points, 6 steps) on 16 vCPUs (AMD EPYC), summing to 2.0 min.", "r²SCAN+rVV10 single point, 14 runs: from 14 s (30 atoms, 9 k-points, cell with vacuum) to 4.2 min (80 atoms, 40 k-points, cell with vacuum) on 16 vCPUs (AMD EPYC), summing to 12 min.", "r²SCAN+rVV10 single point, 7 runs: from 10 s (10 atoms, 45 k-points) to 32 s (30 atoms, 4 k-points, cell with vacuum) on 4 vCPUs (AMD EPYC), summing to 2.1 min.", "r²SCAN+rVV10 single point with band energies, 2 runs (50 atoms, cell with vacuum): 49 s (9 k-points, bands at 20 k-points) and 50 s (6 k-points, bands at 14 k-points) on 16 vCPUs (AMD EPYC).", "r²SCAN+rVV10 single point with band energies (10 atoms, 3×3×3 k-mesh, bands at 1 k-point): 7 s on 4 vCPUs (AMD EPYC).", "HSE06 single point with band energies (10 atoms, 3×3×3 k-mesh, bands at 3 k-points): 12 s on 16 vCPUs (AMD EPYC).", "HSE06 single point, 2 runs (30 atoms, 4 k-points, cell with vacuum): 32 to 39 s each on 16 vCPUs (AMD EPYC).", "Together these used 9.4 vCPU-hours.", "These runs were for 6 cuts of its faces together."]}}